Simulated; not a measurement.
{"formula": "Ti2Rh3Sn", "space_group": "P-3m1", "property": "optical response and colour of a metal", "method": {"name": "r²SCAN", "program": "dft", "known_error": "In our tests on 21 metals, its reflectance near 633 nm missed the measured one by 4 percentage points in the median, but by 19 to 28 in copper, TiN and AuAl₂, and in an earlier test by 38 in VN."}, "notes": ["The spectrum is that of independent particles, without local fields or spin–orbit coupling. The free electrons' damping isn't calculated, but taken as 0.1 eV. The transitions between bands are smeared by 0.1 eV, and their lifetimes, which would smooth peaks and dips, are left out.", "A reflectance is a flat surface's at normal incidence, and the colour is that of its mirror reflection in daylight. They and ε are means over polarisations. The film is free-standing and has that mean ε, and the sunlight is AM1.5G. The sphere is far smaller than the wavelength, and a value for a range is a mean over photon energy. The dip is the lowest clear local minimum from 390 to 750 nm, and its place is only rough.", "The lowest plasmon is taken as the first energy at which ε₁ rises through zero with an ε₂ under 2, or under 5 if that zero is sharp. The strongest peak of energy loss can lie far higher. Over 8 eV ε₁ often grazes zero, so the plasmon can be many eV wide, and another zero could have counted. Its energy hasn't been tested against measurement."], "values": {"unscreened_plasma_energy_of_free_electrons_eV": 2.41, "least_unscreened_plasma_energy_over_polarisations_eV": 2.26, "polarisation_of_plasmon_and_onset": "along c", "lowest_plasmon_eV": 13.08, "interband_onset_eV": null, "reflectance_percent": {"450 nm": 48, "550 nm": 45, "633 nm": 47, "650 nm": 47}, "permittivity_at_633_nm": {"ε1": 9.7, "ε2": 17}, "dip_in_reflectance": {"wavelength_nm": 540, "reflectance_percent": 45}, "interband_ε2": {"0.5 eV": 74, "0.75 eV": 45, "1 eV": 22, "1.25 eV": 20, "1.5 eV": 19, "2 eV": 17, "3 eV": 23, "5 eV": 11}, "colour_CIELAB": {"L*": 74, "a*": 1, "b*": -3, "C*": 3}, "sunlight_absorbed_by_an_opaque_piece_percent": 48, "daylight_through_a_10_nm_film_percent": 25, "width_of_hyperbolic_range_eV": 0.0, "absorption_of_a_small_sphere_in_water_um2_per_um3": {"400 to 700 nm": 8.7, "700 to 1350 nm": 5.7}, "mean_interband_ε2_from_800_to_2500_nm": 32}, "structure": {"cell": {"a": 4.384, "c": 11.21}, "sites": [["Ti", "1a", 0, 0, 0], ["Ti", "1b", 0, 0, 0.5], ["Ti", "2d", "1/3", "2/3", 0.1703], ["Rh", "2c", 0, 0, 0.2182], ["Rh", "2d", "1/3", "2/3", 0.4301], ["Rh", "2d", "1/3", "2/3", 0.9294], ["Sn", "2d", "1/3", "2/3", 0.6718]], "relaxed_in": "r²SCAN", "starting_structure": "a calculated one from the Alexandria database"}, "ground_state": {"method": "r²SCAN", "program": "dft", "energy_above_hull_meV_per_atom": 50, "magnetic_order": "none"}, "notes_on_the_results": {"notes": ["The free electrons' plasma energy is 2.41 eV (2.3 across c and 2.7 along c). The plasmon is given for light polarised along c, where the crystal conducts best. That polarisation's ε₁ first rises through zero at 0.99 eV, but with an ε₂ of 24 that is too damped to count as a plasmon. The lowest zero that is sharp, or has little loss, is the plasmon at 13.08 eV.", "Up to 8 eV, the mean ε₂ of the transitions between bands has a local peak of 25 at 3.2 eV. For light polarised along c, the ε₂ of the transitions between bands is already over 1 at 0.3 eV, the lowest energy that is looked at, so no onset is given. A clear window, in which it stays under 1 just above the plasmon, is looked for only where the plasmon lies under 5 eV.", "The absorption of a small sphere of it in water has no strong, clear peak between 0.5 and 5 eV, but rises to 48 μm² per μm³ by 5 eV. The sphere's plasmon needs ε₁ near −3.5 and a small ε₂.", "From 3.58 eV to 3.80 eV, ε₁ is negative for one polarisation and positive for another, and that is the widest of several such stretches. But to count as hyperbolic it has to be larger in size than ε₂ in both, and no such range is 0.05 eV wide. Within that stretch it comes nearest at 3.67 eV, where ε is −2.0 + 23i across c and 1.7 + 21i along c."]}, "run_times": {"this_property": ["r²SCAN single point with independent-particle optics (12 atoms, 400 k-points, 197 bands, k·p interpolation between the k-points): 2.5 min on 4 vCPUs (AMD EPYC)."]}}